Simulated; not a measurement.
{"formula": "CoFeF4", "space_group": "P2_1/c", "property": "a calculation that gave no result", "of": {"calculation": "magnetocrystalline anisotropy", "settings": {"functional": "r2SCAN", "self-consistent": false}}, "method": {"name": "magnetocrystalline anisotropy, for the crystal as relaxed in r²SCAN+U (U = 2.3 eV on Co and 2.5 eV on Fe)", "program": "dft"}, "notes": ["The remaining notes are on the crystal's structure and ground state.", "In our tests on five chlorides and bromides, the gap in r²SCAN with a U was up to 1.5 eV too narrow. We have tested no fluoride, whose gap may be several eV too narrow.", "r²SCAN+U can choose the wrong magnetic order, or give one to a crystal that really has none."], "structure": {"cell": {"a": 5.72, "b": 4.688, "c": 5.713, "beta": 110.66}, "sites": [["Co", "2a", 0, 0, 0], ["Fe", "2d", 0.5, 0, 0.5], ["F", "4e", 0.1479, 0.2001, 0.3403], ["F", "4e", 0.3452, 0.6956, 0.643]], "relaxed_in": "r²SCAN+U (U = 2.3 eV on Co and 2.5 eV on Fe)", "starting_structure": "a calculated one from the Alexandria database"}, "ground_state": {"method": "r²SCAN+U", "program": "dft", "energy_above_hull_meV_per_atom": 1, "magnetic_order": "antiferromagnetic"}, "notes_on_the_results": {"notes": ["The anisotropy is not settled, since the spins' response to spin–orbit coupling comes out unstable. An unstable response may be the method's fault, or the calculated collinear order may be no minimum."]}, "run_times": {"this_calculation": ["r²SCAN single point with force-theorem magnetic anisotropy, stopped by an error, 3 runs (12 atoms, 64 k-points, spin-polarised): 31 s to 1.9 min each on 16 vCPUs (AMD EPYC), summing to 3.7 min."]}}